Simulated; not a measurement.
{"formula": "Ti5B6", "space_group": "Cmmm", "property": "electric field gradients and quadrupole couplings", "method": {"name": "r²SCAN", "program": "dft", "known_error": "In our tests on 74 crystals, 83 quadrupole couplings of various elements lay typically 10% from the measured ones, and within 25% four times in five, though small ones can be far off."}, "notes": ["The gradients are for atoms at rest. Vzz is the tensor's principal value of largest size. A coupling is the size of eQVzz/h, for the isotope's tabulated quadrupole moment Q (Stone, IAEA, INDC(NDS)-0833, 2021). A site's number counts its element's sites in the structure's order."], "caution": "Some of these results are doubtful; see the notes after them.", "structure": {"cell": {"a": 3.037, "b": 22.204, "c": 3.265}, "sites": [["Ti", "2a", 0, 0, 0], ["Ti", "4i", 0, 0.3857, 0], ["Ti", "4j", 0, 0.1948, 0.5], ["B", "4i", 0, 0.2722, 0], ["B", "4j", 0, 0.0816, 0.5], ["B", "4j", 0, 0.4603, 0.5]], "relaxed_in": "r²SCAN", "starting_structure": "a calculated one, made by putting other elements into a structure from the Materials Project or the Crystallography Open Database and relaxing it with the learned potential PET-OMat"}, "values": {"sites": {"Ti1": {"Vzz_1e21_V_per_m2": 2.1, "asymmetry": 0.27, "isotope": "49Ti", "quadrupole_coupling_size_MHz": 12.5, "highest_NQR_line_MHz": 2.66}, "Ti2": {"Vzz_1e21_V_per_m2": 1.69, "asymmetry": 0.83, "isotope": "49Ti", "quadrupole_coupling_size_MHz": 10.1, "highest_NQR_line_MHz": 2.0}, "Ti3": {"Vzz_1e21_V_per_m2": -1.42, "asymmetry": 0.94, "isotope": "49Ti", "quadrupole_coupling_size_MHz": 8.45, "highest_NQR_line_MHz": 1.64}, "B1": {"Vzz_1e21_V_per_m2": -0.08, "asymmetry": 0.27, "Vzz_axis": "along c", "isotope": "11B", "quadrupole_coupling_size_MHz": 0.074, "highest_NQR_line_MHz": 0.038}, "B2": {"Vzz_1e21_V_per_m2": -0.13, "asymmetry": 0.09, "Vzz_axis": "along a", "isotope": "11B", "quadrupole_coupling_size_MHz": 0.126, "highest_NQR_line_MHz": 0.063}, "B3": {"Vzz_1e21_V_per_m2": 0.21, "asymmetry": 0.65, "Vzz_axis": "along c", "isotope": "11B", "quadrupole_coupling_size_MHz": 0.207, "highest_NQR_line_MHz": 0.11}}}, "ground_state": {"method": "r²SCAN", "program": "dft", "energy_above_hull_meV_per_atom": 3, "magnetic_order": "none"}, "notes_on_the_results": {"notes": ["By Löwdin's projections, B1's p orbital along the axis of Vzz holds 0.96 electrons, and the two across it 0.91 each on average; B2's p orbital along the axis of Vzz holds 0.86 electrons, and the two across it 0.96 each on average; B3's p orbital along the axis of Vzz holds 0.94 electrons, and the two across it 0.87 each on average. These counts move charge from anions to cations, so they compare only between sites with like neighbours, and to about 0.03 electron. In our tests an imbalance of under 0.2 electron followed the gradient poorly.", "At Ti1, Ti2 and Ti3, a coarser mesh of k-points may change the gradient by up to a quarter, or by 0.04 × 10²¹ V/m² where it is small.", "Where the asymmetry is near 1, Vzz's sign and axis say little."]}, "run_times": {"this_property": ["r²SCAN single point with electric field gradients, 2 runs (11 atoms): 7 s (960 k-points) and 8 s (2,375 k-points) on 16 vCPUs (AMD EPYC).", "r²SCAN single point (11 atoms, 960 k-points): 8 s on 16 vCPUs (AMD EPYC).", "Together these used 6.1 vCPU-minutes."]}}